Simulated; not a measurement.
{"formula": "YCu2AgP2", "space_group": "P-3m1", "property": "electric field gradients and quadrupole couplings", "method": {"name": "r²SCAN", "program": "dft", "known_error": "In our tests on 74 crystals, 83 quadrupole couplings of various elements lay typically 10% from the measured ones, and within 25% four times in five, though small ones can be far off."}, "notes": ["The gradients are for atoms at rest. Vzz is the tensor's principal value of largest size. A coupling is the size of eQVzz/h, for the isotope's tabulated quadrupole moment Q (Stone, IAEA, INDC(NDS)-0833, 2021)."], "caution": "Some of these results are doubtful; see the notes after them.", "structure": {"cell": {"a": 3.962, "c": 7.245}, "sites": [["Y", "1a", 0, 0, 0], ["Cu", "2d", "1/3", "2/3", 0.2866], ["Ag", "1b", 0, 0, 0.5], ["P", "2d", "1/3", "2/3", 0.7603]], "relaxed_in": "r²SCAN", "starting_structure": "a calculated one from the Open Quantum Materials Database"}, "values": {"sites": {"Y": {"Vzz_1e21_V_per_m2": 1.46, "asymmetry": 0.0}, "Cu": {"Vzz_1e21_V_per_m2": 5.92, "asymmetry": 0.0, "Vzz_axis": "along c", "isotope": "63Cu", "quadrupole_coupling_size_MHz": 31.5, "highest_NQR_line_MHz": 15.7}, "Ag": {"Vzz_1e21_V_per_m2": -1.0, "asymmetry": 0.0}, "P": {"Vzz_1e21_V_per_m2": 0.83, "asymmetry": 0.0}}}, "ground_state": {"method": "r²SCAN", "program": "dft", "energy_above_hull_meV_per_atom": 65, "magnetic_order": "none"}, "notes_on_the_results": {"notes": ["By Löwdin's projections, Cu's d orbitals hold 9.73 electrons, and dxy + dx²−y² − (dxz + dyz)/2 − dz² is −0.06, with z along the axis of Vzz. These counts move charge from anions to cations, so they compare only between sites with like neighbours, and to about 0.03 electron. A positive imbalance makes Vzz more positive, but uneven p orbitals, which aren't counted, often outweigh it.", "At Y, Ag and P, a coarser mesh of k-points may change the gradient by up to a quarter, or by 0.04 × 10²¹ V/m² where it is small."]}, "run_times": {"this_property": ["r²SCAN single point with electric field gradients (6 atoms, 4,356 k-points): 15 s on 16 vCPUs (AMD EPYC).", "r²SCAN single point with electric field gradients (6 atoms, 2,304 k-points): 25 s on 4 vCPUs (AMD EPYC).", "r²SCAN single point (6 atoms, 1,029 k-points): 11 s on 4 vCPUs (AMD EPYC).", "Together these used 6.4 vCPU-minutes."]}}